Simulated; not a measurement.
{"material": "amorphous SiO₂/largely crystalline HfO₂ with an oxide layer of 75% Sn and 25% Tc", "family": "dipole layers between amorphous silica and largely crystalline hafnia", "design": {"dopant": "Tc", "codopant": "Sn", "share": 75}, "added_cations_1e14_per_cm2": {"Sn": 5.44, "Tc": 1.81}, "method": "Learned potentials made this structure. NEP89 quenched the two films, and PET-MAD relaxed them, and then, with every mass set to 25 u, melted the middle of the stack at 5000 K, held it at 3200 K for 4.5 ps, cooled it to 1400 K in 9 ps and then to 100 K, and relaxed it. r²SCAN at 500 eV (PAW, Γ point, dipole correction) then relaxed it for up to 12 steps, towards 0.12 eV/Å. Atoms tagged 0 stayed where the potentials put them, and those tagged 2 moved as one body. The undoped stacks' and crystalline oxides' values were calculated beforehand in the DFT code, with the same PAW files. A threshold shift is the vacuum step of a blank, which is the same stack with a layer of HfO₂, less this stack's. In trials with Tc alone, no chain of bonds joined the silica to the hafnia in 8 of 11 cells. The shift of such a cell is that of two separate faces with the oxide between them, and not of a bonded gate stack.", "check_against_measurements": "This method missed its check: for six elements, differences between mean shifts were 0.32 V off, where 0.25 was allowed and predicting no change gives 0.44. That supports a large change's direction, and not its size. The other quantities are unchecked. No measured shift was compared for Sn. No measured shift was compared for Tc.", "limits": "There is no silicon channel, gate metal or fixed charge, and the layer was put at the interface by hand. The potentials have no explicit long-range electrostatics. PET-MAD's energies favour large dipoles more than r²SCAN's do, so it probably exaggerates differences between layers. The slab's free faces can set its gap. The melt's height is fixed by an assumed volume for each oxide, which the added thickness mostly repeats.", "note": "This is one small glass. Its step scatters from glass to glass by 0.6 to 1.2 V, depending on the layer, so only the mean of many is a prediction. A state's shares are as the DFT code divides it among the atoms, and another division would give other shares.", "zero_of_the_shifts": "The blank only adds HfO₂ to HfO₂, which should shift nothing, yet its vacuum step lies 0.26 ± 0.05 V from that of the stack with no layer, for an unknown cause. So the zero of these shifts is unsure by about that much, and those from the blank were mostly more negative than the measured ones.", "threshold_shift_of_all_cells_V": {"mean": 0.016, "standard_error": 0.079, "cells": 110, "mean_from_the_stack_with_no_layer": 0.303}, "r2SCAN": {"vacuum_step_hafnia_less_silica_eV": -1.584, "slab_gap_eV": 1.421, "highest_filled_state_shares": {"O": 0.95, "Si": 0.0, "Hf": 0.04, "Tc": 0.0, "Sn": 0.01}, "lowest_empty_state_shares": {"O": 0.47, "Si": 0.0, "Hf": 0.01, "Tc": 0.49, "Sn": 0.03}, "threshold_shift_V": 0.439, "largest_force_left_eV_per_angstrom": 0.239, "dopants": {"Sn": {"effective_coordination_number": 4.6, "oxygen_bond_angstrom": 1.999, "share_of_its_oxygens_on_Si": 0.62, "share_of_its_oxygens_on_Hf": 0.38}, "Tc": {"effective_coordination_number": 3.99, "oxygen_bond_angstrom": 1.729, "share_of_its_oxygens_on_Si": 0.0, "share_of_its_oxygens_on_Hf": 0.62}}, "Si_O_Si_bridges": 39, "oxygens_on_one_Si": 18, "O_O_bonds": 0}, "structure_from_the_learned_potentials": {"cell_angstrom": [10.5, 10.5, 30.0], "elements": "O O O O O O O O O Si O O Si Si O Si Si Si O O O O O O O Si O O O O O Si O O O O O O O O O O Si Si Si O Si O O O Si O O O Si Si O O Si Si Si O Si O Si Si O O Si O Si Si O Hf O O Hf Hf Hf O O Hf Hf O O O O Hf O O O O Hf Hf Hf Hf Hf O O O O Hf Hf O O O Hf O Hf O O O Hf Hf O O Hf O O Hf O Hf O O O Hf Hf O O O O O O Hf O O O O O O O O O O O O O Tc O O O O O Sn O Sn O Sn O O Tc Sn O O O Sn O O Sn O O", "tags": "011011101101010001010010001001110010000111001101111111010001000001001111211122121221111211221111112221122222122211212222221212211111221222121111111111111111111111111111111", "positions_angstrom": [[2.528, 2.356, 7.727], [1.844, 7.349, 13.389], [9.381, 0.354, 10.506], [9.384, 2.866, 5.454], [4.875, 4.628, 15.43], [10.467, 3.734, 11.803], [0.716, 9.881, 14.94], [5.701, 1.542, 8.112], [4.769, 0.373, 12.106], [2.366, 8.577, 9.496], [9.777, 0.232, 5.724], [1.602, 5.713, 11.304], [1.121, 2.605, 8.501], [2.126, 0.074, 15.309], [4.651, 5.591, 5.184], [5.046, 5.304, 8.339], [5.757, 1.38, 6.5], [9.938, 9.596, 9.709], [10.267, 6.33, 7.54], [7.312, 7.276, 12.06], [6.161, 8.542, 7.842], [0.676, 4.146, 8.344], [5.49, 1.072, 14.486], [8.3, 8.687, 6.172], [2.06, 7.514, 8.325], [2.782, 2.344, 6.108], [5.282, 8.894, 13.851], [6.246, 7.569, 5.399], [6.214, 5.723, 7.307], [9.302, 8.255, 10.448], [1.081, 9.53, 9.692], [0.012, 5.256, 11.269], [2.756, 3.814, 5.421], [6.211, 10.37, 6.025], [6.409, 1.513, 10.462], [10.495, 1.789, 7.66], [9.468, 9.701, 8.178], [2.093, 6.323, 6.015], [4.251, 1.66, 5.886], [3.766, 9.188, 8.929], [1.204, 2.211, 10.063], [5.87, 9.193, 10.31], [6.706, 8.83, 6.345], [8.045, 3.649, 6.041], [2.582, 6.817, 12.061], [8.399, 5.327, 16.837], [3.29, 5.213, 6.003], [2.805, 9.889, 16.692], [2.365, 2.913, 12.441], [4.896, 6.718, 9.238], [8.117, 5.668, 15.231], [5.658, 4.02, 9.166], [7.324, 10.173, 12.184], [9.745, 6.327, 12.227], [1.117, 7.121, 7.054], [6.179, 0.04, 11.161], [1.428, 1.684, 5.46], [7.371, 4.934, 5.212], [9.78, 4.975, 8.306], [0.993, 2.46, 11.674], [6.162, 5.963, 5.702], [6.855, 2.518, 6.064], [9.676, 9.382, 6.608], [8.59, 4.231, 7.481], [10.389, 1.69, 6.028], [5.169, 8.36, 9.088], [3.717, 4.89, 7.533], [0.492, 8.458, 6.362], [4.741, 10.386, 13.76], [9.595, 5.312, 9.89], [5.451, 2.406, 9.432], [8.869, 7.666, 11.902], [3.446, 9.097, 24.816], [7.08, 5.161, 19.024], [6.892, 8.079, 20.896], [6.746, 6.566, 14.902], [1.697, 2.696, 24.385], [1.697, 7.945, 24.383], [1.39, 6.447, 20.446], [6.948, 6.656, 24.752], [6.972, 2.493, 16.259], [3.446, 5.281, 23.285], [5.197, 7.944, 24.384], [3.023, 7.875, 21.026], [8.466, 1.556, 13.788], [5.326, 5.838, 19.863], [8.598, 6.602, 19.062], [10.45, 0.032, 23.284], [1.129, 7.389, 16.34], [2.093, 1.599, 15.905], [10.444, 3.847, 24.809], [5.195, 9.412, 22.996], [3.926, 4.171, 19.566], [4.964, 1.397, 20.712], [4.961, 7.658, 20.473], [1.417, 1.978, 20.692], [6.442, 2.279, 18.036], [7.498, 4.883, 21.032], [10.448, 6.657, 24.752], [3.448, 1.407, 24.758], [1.697, 4.161, 22.994], [8.807, 7.405, 20.888], [6.961, 2.616, 14.306], [8.699, 9.416, 22.992], [1.699, 1.434, 22.804], [8.7, 6.686, 22.797], [8.697, 2.694, 24.378], [10.448, 9.099, 24.809], [8.255, 2.892, 20.998], [6.944, 3.845, 24.805], [5.193, 1.432, 22.798], [6.948, 1.406, 24.748], [9.968, 6.547, 17.439], [1.76, 9.414, 20.558], [5.197, 6.684, 22.8], [6.995, 1.163, 20.916], [5.195, 2.695, 24.379], [8.696, 4.164, 22.99], [8.702, 1.436, 22.796], [10.446, 5.28, 23.283], [1.699, 6.683, 22.8], [6.947, 0.029, 23.283], [0.361, 0.26, 21.225], [3.447, 3.848, 24.811], [4.37, 8.342, 18.714], [6.946, 5.281, 23.283], [3.447, 0.03, 23.289], [3.471, 5.682, 17.83], [3.367, 2.649, 20.975], [4.118, 6.344, 12.49], [5.499, 4.118, 17.878], [2.969, 5.249, 20.934], [1.7, 9.409, 22.992], [8.698, 7.947, 24.38], [7.976, 3.252, 18.978], [3.446, 6.656, 24.755], [10.447, 1.406, 24.755], [5.194, 4.162, 22.989], [0.705, 5.722, 18.653], [6.947, 9.097, 24.808], [10.175, 2.86, 20.713], [1.484, 8.19, 18.923], [4.687, 1.23, 18.53], [10.274, 5.628, 21.243], [8.904, 9.437, 19.739], [2.411, 3.072, 18.675], [9.514, 8.762, 13.029], [4.838, 5.802, 16.647], [3.142, 10.418, 14.059], [2.751, 7.986, 10.949], [0.19, 8.119, 21.033], [5.67, 3.354, 12.875], [4.049, 7.236, 15.925], [2.814, 1.358, 17.738], [3.508, 10.489, 21.19], [2.82, 7.995, 17.462], [1.811, 0.545, 19.234], [4.189, 2.458, 12.098], [9.115, 8.568, 17.131], [5.649, 3.178, 20.081], [8.811, 9.974, 18.126], [0.377, 7.973, 14.499], [9.963, 0.654, 17.84], [9.491, 6.637, 15.137], [4.015, 2.346, 10.153], [5.772, 7.12, 13.268], [7.264, 0.222, 17.908], [8.004, 4.37, 14.336], [9.202, 0.346, 12.489], [6.208, 6.483, 17.477], [0.504, 1.168, 12.485]]}, "structure_after_r2SCAN": {"cell_angstrom": [10.5, 10.5, 30.0], "elements": "O O O O O O O O O Si O O Si Si O Si Si Si O O O O O O O Si O O O O O Si O O O O O O O O O O Si Si Si O Si O O O Si O O O Si Si O O Si Si Si O Si O Si Si O O Si O Si Si O Hf O O Hf Hf Hf O O Hf Hf O O O O Hf O O O O Hf Hf Hf Hf Hf O O O O Hf Hf O O O Hf O Hf O O O Hf Hf O O Hf O O Hf O Hf O O O Hf Hf O O O O O O Hf O O O O O O O O O O O O O Tc O O O O O Sn O Sn O Sn O O Tc Sn O O O Sn O O Sn O O", "tags": "011011101101010001010010001001110010000111001101111111010001000001001111211122121221111211221111112221122222122211212222221212211111221222121111111111111111111111111111111", "positions_angstrom": [[2.528, 2.356, 7.727], [1.619, 7.116, 13.344], [9.29, 0.177, 10.633], [9.384, 2.866, 5.454], [4.042, 5.005, 15.085], [10.313, 3.65, 11.783], [0.399, 9.754, 14.451], [5.701, 1.542, 8.112], [4.597, 0.314, 12.022], [2.325, 8.559, 9.518], [9.777, 0.232, 5.724], [1.411, 5.63, 11.172], [1.121, 2.605, 8.501], [1.68, 0.088, 15.006], [4.651, 5.591, 5.184], [5.046, 5.304, 8.339], [5.757, 1.38, 6.5], [9.899, 9.53, 9.719], [10.267, 6.33, 7.54], [7.121, 7.157, 11.7], [6.161, 8.542, 7.842], [0.676, 4.146, 8.344], [5.429, 0.713, 14.447], [8.3, 8.687, 6.172], [2.06, 7.514, 8.325], [2.782, 2.344, 6.108], [4.908, 8.661, 13.517], [6.246, 7.569, 5.399], [6.214, 5.723, 7.307], [9.295, 8.102, 10.319], [1.044, 9.521, 9.699], [-0.154, 5.158, 11.235], [2.756, 3.814, 5.421], [6.211, 10.37, 6.025], [6.315, 1.523, 10.478], [10.495, 1.789, 7.66], [9.468, 9.701, 8.178], [2.093, 6.323, 6.015], [4.251, 1.66, 5.886], [3.744, 9.173, 8.998], [1.135, 2.171, 10.055], [5.87, 9.201, 10.3], [6.706, 8.83, 6.345], [8.045, 3.649, 6.041], [2.382, 6.681, 11.987], [7.758, 5.36, 16.683], [3.29, 5.213, 6.003], [2.044, 10.044, 16.555], [2.247, 2.893, 12.406], [4.896, 6.719, 9.245], [7.756, 5.464, 15.027], [5.643, 4.024, 9.172], [7.173, 10.283, 12.266], [9.548, 6.211, 12.192], [1.117, 7.121, 7.054], [6.086, 0.054, 11.167], [1.428, 1.684, 5.46], [7.371, 4.934, 5.212], [9.78, 4.975, 8.306], [0.871, 2.41, 11.659], [6.162, 5.963, 5.702], [6.855, 2.518, 6.064], [9.676, 9.382, 6.608], [8.59, 4.231, 7.481], [10.389, 1.69, 6.028], [5.164, 8.361, 9.087], [3.717, 4.89, 7.533], [0.492, 8.458, 6.362], [4.519, 10.206, 13.645], [9.458, 5.24, 9.862], [5.408, 2.415, 9.418], [8.69, 7.525, 11.708], [2.336, 9.41, 24.605], [6.187, 5.366, 18.72], [5.844, 8.208, 20.722], [6.474, 6.329, 14.486], [0.587, 3.009, 24.175], [0.588, 8.258, 24.173], [0.413, 6.755, 20.324], [5.839, 6.969, 24.542], [6.144, 2.739, 16.072], [2.336, 5.594, 23.074], [4.087, 8.257, 24.174], [1.972, 8.252, 20.854], [8.425, 1.225, 14.14], [4.436, 6.043, 19.527], [7.693, 6.802, 18.798], [9.341, 0.344, 23.074], [0.463, 7.511, 16.243], [1.489, 1.639, 15.485], [9.335, 4.159, 24.598], [4.086, 9.724, 22.785], [2.932, 4.48, 19.242], [3.859, 1.678, 20.466], [3.938, 7.732, 20.389], [0.321, 2.219, 20.537], [5.436, 2.464, 17.786], [6.509, 5.103, 20.736], [9.338, 6.97, 24.541], [2.338, 1.719, 24.547], [0.588, 4.473, 22.783], [7.793, 7.621, 20.631], [6.796, 2.33, 14.282], [7.59, 9.728, 22.781], [0.589, 1.747, 22.593], [7.59, 6.999, 22.587], [7.587, 3.007, 24.168], [9.338, 9.411, 24.599], [7.191, 3.129, 20.797], [5.834, 4.158, 24.594], [4.084, 1.745, 22.587], [5.838, 1.718, 24.538], [9.197, 6.706, 17.271], [0.681, 9.718, 20.303], [4.087, 6.996, 22.59], [5.87, 1.387, 20.757], [4.085, 3.008, 24.168], [7.587, 4.476, 22.78], [7.593, 1.748, 22.585], [9.337, 5.593, 23.073], [0.59, 6.995, 22.59], [5.838, 0.342, 23.072], [-0.745, 0.54, 20.998], [2.337, 4.16, 24.601], [3.493, 8.534, 18.626], [5.836, 5.593, 23.073], [2.337, 0.342, 23.079], [2.578, 5.986, 17.582], [2.227, 2.992, 20.601], [3.896, 6.103, 12.311], [4.54, 4.34, 17.571], [2.12, 5.668, 20.734], [0.59, 9.722, 22.781], [7.589, 8.26, 24.17], [6.938, 3.39, 18.774], [2.337, 6.968, 24.545], [9.338, 1.718, 24.545], [4.085, 4.474, 22.779], [-0.117, 5.907, 18.552], [5.838, 9.409, 24.598], [9.116, 3.167, 20.543], [0.501, 8.438, 18.707], [3.718, 1.376, 18.316], [9.225, 5.944, 21.042], [7.812, 9.582, 19.411], [1.693, 3.433, 18.03], [9.2, 8.582, 12.909], [3.964, 6.059, 16.383], [2.941, 10.384, 14.004], [2.609, 7.924, 10.974], [-0.862, 8.414, 20.79], [5.554, 3.146, 12.879], [3.263, 7.534, 15.741], [1.871, 1.574, 17.442], [2.309, 10.898, 21.001], [1.995, 8.205, 17.39], [0.758, 0.907, 18.962], [4.043, 2.374, 12.035], [8.215, 8.692, 16.826], [4.578, 3.404, 19.798], [7.803, 10.1, 17.784], [0.035, 7.768, 14.29], [8.969, 0.783, 17.582], [9.109, 6.474, 15.018], [3.943, 2.376, 10.09], [5.576, 6.956, 12.9], [6.274, 0.377, 17.522], [7.86, 4.08, 14.273], [9.133, 0.214, 12.646], [5.461, 6.623, 17.037], [0.39, 1.138, 12.491]]}, "run_times": ["melt and quench of 2 cells with the learned potential PET-MAD, 64 runs (171 atoms): 4,347 to 7,940 s each on 4 vCPUs (AMD EPYC).", "r²SCAN relaxation, 126 runs (171 atoms): 133 to 1,594 s each on 16 vCPUs (AMD EPYC, Intel Xeon).", "HSE06 single point, 4 runs (171 atoms): 742 to 1,314 s each on 16 vCPUs (AMD EPYC)."]}